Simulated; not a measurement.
{"formula": "Ti2W", "space_group": "P2_1/m", "property": "plasma frequency and Fermi velocity", "method": {"name": "r²SCAN", "program": "The DFT code and BoltzTraP2 26.3.1", "known_error": "In our tests on 28 metals, its plasma frequencies missed the measured ones by 13% in the median and were mostly too high, most of all in the magnets Fe and FeSn, at 1.7 and 2.6 times the measured."}, "notes": ["The sums over the Fermi surface are at 300 K, without spin–orbit coupling. The plasma frequency is Drude's, unscreened. All electrons are taken to have one mean free path λ, which isn't calculated. Correlations that make electrons heavier are left out.", "These are the figures of the magnetic order that is given, and can change much with that order.", "The remaining notes are on the crystal's structure and ground state.", "r²SCAN can give a metal moments that are too large, or that the real one lacks, and can choose the wrong order."], "caution": "Some of these results are doubtful; see the notes after them.", "structure": {"cell": {"a": 8.394, "b": 4.495, "c": 11.184, "beta": 110.16}, "sites": [["Ti", "2e", 0.0631, 0.25, 0.3412], ["Ti", "2e", 0.0899, 0.25, 0.5965], ["Ti", "2e", 0.0949, 0.25, 0.8497], ["Ti", "2e", 0.0998, 0.25, 0.1139], ["Ti", "2e", 0.4055, 0.25, 0.516], ["Ti", "2e", 0.4302, 0.25, 0.0302], ["Ti", "2e", 0.7424, 0.25, 0.6856], ["Ti", "2e", 0.7518, 0.25, 0.9475], ["W", "2e", 0.4252, 0.25, 0.2757], ["W", "2e", 0.4229, 0.25, 0.7728], ["W", "2e", 0.7441, 0.25, 0.1934], ["W", "2e", 0.7459, 0.25, 0.4354]], "relaxed_in": "r²SCAN", "starting_structure": "a calculated one from the Open Quantum Materials Database"}, "values": {"plasma_frequency_eV": 2.52, "rms_fermi_velocity_1e5_m_per_s": 1.83, "resistivity_times_mean_free_path_1e-16_ohm_m2": 16.1, "lowest_plasma_frequency_eV": 2.45, "highest_plasma_frequency_eV": 2.57, "resistivity_times_mean_free_path_along_best_axis_1e-16_ohm_m2": 15.4, "resistivity_times_mean_free_path_along_worst_axis_1e-16_ohm_m2": 16.9, "spin_polarisation_of_current_percent": 16}, "ground_state": {"method": "r²SCAN", "program": "dft", "energy_above_hull_meV_per_atom": 77, "magnetic_order": "ferromagnetic", "kind_of_order_is_decided_in_this_method": false}, "notes_on_the_results": {"notes": ["The plasma frequency is 2.57 eV at 11° from the normal to the ab plane, 2.55 along b and 2.45 at 11° from a, with a root mean square of 2.52.", "The resistivity times λ is 15.4 × 10⁻¹⁶ Ω m² along b, 16.0 at 10° from the normal to the ab plane and 16.9 at 10° from a, with a harmonic mean of 16.1.", "The mean plasma frequency is 1.92 eV for the majority spin and 1.64 eV for the minority spin, which add in squares. In these sums the two spins have 0.62 and 0.58 states per eV and atom, with root-mean-square velocities of 1.94 and 1.71 × 10⁵ m/s. With one relaxation time, the current's spin polarisation is 16%, in favour of the majority spin.", "A check of the slopes at some points suggests that the interpolation makes the plasma frequency about 4% too low.", "The remaining notes are on the crystal's structure and ground state.", "Another structure of this formula, one from Alexandria in space group P-3m1, lies 31 meV per atom below the crystal.", "The magnetic order is undecided, since the lowest states are too close to rank with confidence."]}, "run_times": {"this_property": ["r²SCAN single point with band energies, 48 runs (24 atoms, 288 k-points, spin-polarised): from 1.7 min (bands at 63 k-points) to 6.2 min (bands at 320 k-points) on 16 vCPUs, summing to 2.9 h.", "BoltzTraP2, band interpolation and Boltzmann transport, 5 runs (24 atoms, 41 bands): from 4 s (63 irreducible k-points) to 49 s (2,870 irreducible k-points) on 4 vCPUs (AMD EPYC), summing to 73 s.", "BoltzTraP2, band interpolation and Boltzmann transport (24 atoms, 41 bands, 8,200 irreducible k-points): 3.4 min on 32 vCPUs (AMD EPYC).", "Together these used 48 vCPU-hours."]}}